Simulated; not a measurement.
{"formula": "LaRh4O8", "space_group": "R-3m", "property": "magnetic ordering temperature, exchange couplings and magnons", "method": {"name": "r²SCAN linear response, with a classical Monte Carlo", "program": "The DFT code and UppASD 6.0.2", "known_error": "Our tests had too few crystals with such spins to give its error, but a weak ferromagnet's temperature can be over ten times too high."}, "notes": ["These values belong to the calculated collinear order, which may well not be the real one, and another order would have others.", "The spins are turned slightly, with all the electrons free to relax, and the energy is mapped on E = −Σ J e·e over pairs of unit vectors, so a positive J favours parallel spins.", "The response is on a k-mesh of 512 points, with 142 empty bands and a smearing of 0.1 eV.", "The Curie–Weiss temperature is much rougher than an ordering temperature, and can have the wrong sign where couplings compete.", "An element's sites are numbered as they come in the structure.", "The remaining notes are on the crystal's structure and ground state.", "Without a U, r²SCAN can turn an insulating oxide or halide with moments into a metal.", "r²SCAN can give a metal moments that are too large, or that the real one lacks, and can choose the wrong order."], "caution": "Some of these results are doubtful; see the notes after them.", "values": {"curie_temperature_K": null}, "structure": {"cell": {"a": 6.156, "c": 16.311}, "sites": [["La", "3a", 0, 0, 0], ["Rh", "3b", 0, 0, 0.5], ["Rh", "9d", 0.5, 0, 0.5], ["O", "6c", 0, 0, 0.2228], ["O", "18h", 0.1664, 0.8336, 0.5626]], "relaxed_in": "r²SCAN", "starting_structure": "a calculated one from the Alexandria database"}, "ground_state": {"method": "r²SCAN", "program": "dft", "energy_above_hull_meV_per_atom": 60, "magnetic_order": "ferromagnetic", "kind_of_order_is_decided_in_this_method": false}, "notes_on_the_results": {"notes": ["None of the figures below is given as a value, since its spins lie on molecules or small clusters, whose atoms turn together, and the model takes each atom for a spin of its own.", "An oxide or a halide without a gap is often a false metal, whose couplings can be far from the real crystal's.", "In this calculation it is a metal. Its spins are Rh1 0.09, Rh2 0.17 and O1 0.19 μB, with what they induce around them.", "The chief couplings in meV, each with the first atom's number of such neighbours: Rh2–O1 +6.45 (2 at 2.00 Å), +0.68 (4 at 4.79 Å); Rh1–Rh2 +1.44 (6 at 3.08 Å); Rh2–Rh2 +2.05 (4 at 3.08 Å); Rh1–O1 +1.04 (6 at 3.67 Å); O1–O1 +1.00 (3 at 4.00 Å), +0.02 (3 at 5.06 Å).", "All of one atom's couplings add up to: Rh1 +13.7, Rh2 +25.6, O1 +30.8 meV. The model fades them out between 7 and 14 Å, and each sum is of the faded ones, though the chief couplings are given whole.", "This order isn't quite stable in the model, but cooling it in UppASD finds nothing that is lower by a thousandth of its energy.", "In a classical Monte Carlo (UppASD) it orders at 53 K, against 103 K in mean field. In one direction its order has next to no stiffness, since its layers or chains are hardly coupled or since couplings cancel, and a lone layer or chain of such spins never quite orders. So the Monte Carlo's figure is only an estimate: the temperature at which the order spreads across the finite sample that was simulated, or across one of its layers. Whether and where the real crystal orders would depend on its anisotropy and on quantum fluctuations, which are left out. The Curie–Weiss temperature is +102 K.", "Magnons, by UppASD's linear spin-wave theory without anisotropy: their band is 461 meV wide, and some spins twist almost freely, at least in one direction, so no stiffness is given for the long waves. The higher magnons would be broadened by the electrons' spin flips. The model holds these small moments at a fixed size, so its magnons may be far off.", "The remaining notes are on the crystal's structure and ground state.", "The magnetic order is undecided, since a rougher run with opposed spins, which are slight within the atomic spheres, ended near or below parallel spins and wasn't followed up.", "The ground state's Fermi level lies about 0.3 eV below a gap of about 1.5 eV, with 1 hole between them for every 13 atoms."]}, "run_times": {"this_property": ["r²SCAN single point (13 atoms, 108 k-points, spin-polarised, light settings): 20 s on 4 vCPUs (Intel Xeon).", "r²SCAN single point with exchange couplings (13 atoms, 8×8×8 k-mesh, spin-polarised): 34 min on 16 vCPUs (AMD EPYC).", "UppASD, classical Heisenberg Monte Carlo temperature scan with the model's ground state and spin waves (6 spins and 1,167 couplings per cell, supercells of some thousands of spins): 63 s on 16 vCPUs (Intel Xeon).", "Together these used 9.4 vCPU-hours."]}}